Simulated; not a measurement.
{"formula": "Mn13FeSi2O22", "space_group": "P-3m1", "property": "electric field gradients and quadrupole couplings", "method": {"name": "r²SCAN+U (U = 1.7 eV on Mn and 2.5 eV on Fe)", "program": "dft", "known_error": "In our tests on 74 crystals, none a known magnet or with a U, 83 quadrupole couplings lay typically 10% from the measured ones, but small ones can be far off, and in four salts with nearly degenerate d orbitals Fe's Mössbauer splittings were mostly 1.6 to 3 times too large."}, "notes": ["The gradients are for atoms at rest. Vzz is the tensor's principal value of largest size. A coupling is the size of eQVzz/h, for the isotope's tabulated quadrupole moment Q (Stone, IAEA, INDC(NDS)-0833, 2021). A site's number counts its element's sites in the structure's order.", "The gradients are those of the magnetic state, whose order, uneven filling of the orbitals or slight distortion can give a site a gradient or an asymmetry that the structure's symmetry forbids. Where it makes a site's atoms differ, the largest is given. An NQR line leaves out the hyperfine field of that order, which would split it.", "The remaining notes are on the crystal's structure and ground state.", "r²SCAN+U can choose the wrong magnetic order, or give one to a crystal that really has none."], "caution": "Some of these results are doubtful; see the notes after them.", "structure": {"cell": {"a": 6.668, "c": 11.079}, "sites": [["Mn", "1a", 0, 0, 0], ["Mn", "3e", 0.5, 0, 0], ["Mn", "3f", 0.5, 0, 0.5], ["Mn", "6i", 0.1673, 0.8327, 0.2357], ["Fe", "1b", 0, 0, 0.5], ["Si", "2d", "1/3", "2/3", 0.7357], ["O", "2c", 0, 0, 0.2008], ["O", "2d", "1/3", "2/3", 0.5898], ["O", "6i", 0.1593, 0.8407, 0.4066], ["O", "6i", 0.1945, 0.8055, 0.057], ["O", "6i", 0.4668, 0.5332, 0.7855]], "relaxed_in": "r²SCAN+U (U = 1.7 eV on Mn and 2.5 eV on Fe)", "starting_structure": "a calculated one from the Materials Project"}, "values": {"sites": {"Mn1": {"Vzz_1e21_V_per_m2": -2.17, "asymmetry": 0.0, "Vzz_axis": "along c (towards a neighbouring O)", "isotope": "55Mn", "quadrupole_coupling_size_MHz": 17.3, "highest_NQR_line_MHz": 5.2}, "Mn2": {"Vzz_1e21_V_per_m2": 7.22, "asymmetry": 0.2, "Vzz_axis": "at 85° to its shortest bond (to O)", "isotope": "55Mn", "quadrupole_coupling_size_MHz": 57.6, "highest_NQR_line_MHz": 17.1}, "Mn3": {"Vzz_1e21_V_per_m2": 4.01, "asymmetry": 0.19, "Vzz_axis": "at 79° to its shortest bond (to O)", "isotope": "55Mn", "quadrupole_coupling_size_MHz": 32.0, "highest_NQR_line_MHz": 9.52}, "Mn4": {"Vzz_1e21_V_per_m2": -3.58, "asymmetry": 0.31, "Vzz_axis": "along c (towards a neighbouring O)", "isotope": "55Mn", "quadrupole_coupling_size_MHz": 28.5, "highest_NQR_line_MHz": 8.41}, "Fe": {"Vzz_1e21_V_per_m2": 3.37, "asymmetry": 0.0}, "Si": {"Vzz_1e21_V_per_m2": -0.69, "asymmetry": 0.0}, "O1": {"Vzz_1e21_V_per_m2": -4.63, "asymmetry": 0.0, "isotope": "17O", "quadrupole_coupling_size_MHz": 2.87, "highest_NQR_line_MHz": 0.86}, "O2": {"Vzz_1e21_V_per_m2": 3.39, "asymmetry": 0.0, "isotope": "17O", "quadrupole_coupling_size_MHz": 2.1, "highest_NQR_line_MHz": 0.629}, "O3": {"Vzz_1e21_V_per_m2": 3.67, "asymmetry": 0.84, "isotope": "17O", "quadrupole_coupling_size_MHz": 2.27, "highest_NQR_line_MHz": 0.616}, "O4": {"Vzz_1e21_V_per_m2": -5.88, "asymmetry": 0.03, "isotope": "17O", "quadrupole_coupling_size_MHz": 3.64, "highest_NQR_line_MHz": 1.09}, "O5": {"Vzz_1e21_V_per_m2": 4.28, "asymmetry": 0.4, "isotope": "17O", "quadrupole_coupling_size_MHz": 2.65, "highest_NQR_line_MHz": 0.771}}}, "ground_state": {"method": "r²SCAN+U", "program": "dft", "energy_above_hull_meV_per_atom": 59, "magnetic_order": "ferrimagnetic", "kind_of_order_is_decided_in_this_method": false}, "notes_on_the_results": {"notes": ["By Löwdin's projections, Mn2's d orbitals hold 5.03 electrons, and dxy + dx²−y² − (dxz + dyz)/2 − dz² is −0.28, with z along the axis of Vzz; Mn3's d orbitals hold 5.16 electrons, and dxy + dx²−y² − (dxz + dyz)/2 − dz² is +0.02, with z along the axis of Vzz; Mn4's d orbitals hold 5.11 electrons, and dxy + dx²−y² − (dxz + dyz)/2 − dz² is +0.16, with z along the axis of Vzz. These counts move charge from anions to cations, so they compare only between sites with like neighbours, and to about 0.03 electron. A positive imbalance makes Vzz more positive, but uneven p orbitals, which aren't counted, often outweigh it.", "At Fe, Si, O1, O2, O3, O4 and O5, a coarser mesh of k-points may change the gradient by up to a quarter, or by 0.04 × 10²¹ V/m² where it is small.", "Where the asymmetry is near 1, Vzz's sign and axis say little.", "The remaining notes are on the crystal's structure and ground state.", "The magnetic order is undecided, since the lowest states are too close to rank with confidence.", "The electrons with a U may settle in several states, and this is the lowest that a search found in this cell.", "The crystal comes out as a metal with its U, which suits insulators: a U favours moments, and an order of charges or orbitals that would open a gap can be missed."]}, "run_times": {"this_property": ["r²SCAN+U single point with electric field gradients, 2 runs (38 atoms, spin-polarised): 69 s (144 k-points) and 3.0 min (288 k-points) on 16 vCPUs.", "r²SCAN+U single point (38 atoms, 243 k-points, spin-polarised): 1.8 min on 16 vCPUs (AMD EPYC).", "Together these used 95 vCPU-minutes."]}}